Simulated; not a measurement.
{"formula": "TlSnVBr6", "space_group": "P312", "property": "relaxed structure and formation energy", "method": {"name": "r²SCAN+U+rVV10 (U = 1 eV on V)", "program": "our DFT code", "known_error": "On oxides and halides with a U in our tests, it missed measured formation enthalpies by 0.03 eV per atom and volumes by 2% on average. Its competing phases and elements may have used any of our builds. Put on one zero, their energies agreed within 0.13 meV per atom in nine of ten, but about one magnetic run in fifty ended in another state."}, "notes": ["A learned potential took the relaxation's first steps, and DFT finished it. No distortion of lower symmetry was looked for, except any that an order of spins or orbitals brings, so the crystal may be unstable against one.", "The values with spin–orbit coupling rest on a further run, with no atom moved and the spins started along c. All the others leave it out. In our tests on six compounds, our DFT code and VASP differed by 0.01 eV per atom on average in the coupling's effect on the formation energy.", "The hull is built from a list of measured and predicted phases of these elements, in the same method. Most of those were relaxed by a learned potential and then loosely by DFT, which in a few left the potential's cell as it was.", "The energies of the metals with a U, and of O₂, F₂ and Cl₂, each have a shift that is fitted to measured formation enthalpies.", "Our list of phases has no other structure of this formula, so none was compared.", "Its gap is called direct or indirect in the zone of the magnetic cell, which is twice as large as the crystal's primitive cell and folds its bands.", "In our tests on five chlorides and bromides, the gap in r²SCAN with a U was up to 1.5 eV too narrow.", "r²SCAN+U+rVV10 can choose the wrong magnetic order, or give one to a crystal that really has none."], "values": {"formation_energy_eV_per_atom": -0.924, "energy_above_hull_meV_per_atom": 66, "band_gap_eV": 0.54, "gap_is_direct": false, "least_direct_gap_eV": 0.62, "density_g_per_cm3": 4.75, "volume_Å3_per_atom": 33.12, "magnetic_order": "antiferromagnetic", "kind_of_order_is_decided_in_this_method": true, "net_moment_μB_per_formula_unit": 0.0, "formation_energy_with_spin_orbit_eV_per_atom": -0.9, "band_gap_with_spin_orbit_eV": 0.49, "dimensions_of_bonding": 3, "is_polar": false, "nearest_neighbours_Å": {"V–Br": 2.61, "Sn–Br": 2.81, "Tl–Br": 3.24}, "neighbours": {"Tl": "6 Br at 3.24 Å [TlBr₆ octahedron, angles 88 to 95°]", "Sn": "6 Br at 2.81 Å [SnBr₆ octahedron, angles 79 to 96°]", "V": "6 Br at 2.61 Å [VBr₆ octahedron, angles 87 to 96°]", "Br": "1 V at 2.61 Å, 1 Sn at 2.81 Å (V–Br–Sn 97°) and 1 Tl at 3.24 Å"}, "lowest_mixture_of_other_formulas": [{"formula": "Tl2SnBr6", "space_group": "P2_1/c", "share_of_atoms": 0.5, "formation_energy_eV_per_atom": -0.897, "structure_is_from": "Alexandria"}, {"formula": "VBr2", "space_group": "P-3m1", "share_of_atoms": 0.333, "formation_energy_eV_per_atom": -1.209, "structure_is_from": "the Materials Project"}, {"formula": "SnBr2", "space_group": "Pnma", "share_of_atoms": 0.167, "formation_energy_eV_per_atom": -0.832, "structure_is_from": "the Materials Project"}], "energy_above_that_mixture_meV_per_atom": 66}, "structure": {"cell": {"a": 7.047, "c": 6.931}, "sites": [["Tl", "1a", 0, 0, 0], ["Sn", "1d", "1/3", "2/3", 0.5], ["V", "1f", "2/3", "1/3", 0.5], ["Br", "6l", 0.3789, 0.022, 0.7211]], "relaxed_in": "r²SCAN+U+rVV10 (U = 1 eV on V)", "before_relaxation": {"source": "a calculated one from the Alexandria database", "space_group": "P312", "cell": {"a": 7.262, "c": 7.038}, "sites": [["Tl", "1a", 0, 0, 0], ["Sn", "1d", "1/3", "2/3", 0.5], ["V", "1f", "2/3", "1/3", 0.5], ["Br", "6l", 0.3871, 0.0388, 0.7137]]}}, "notes_on_the_results": {"notes": ["Through its 6 Br, Tl shares corners with 6 Sn and 6 V. Through its 6 Br, Sn shares edges with 3 V, and corners with 6 Tl. Through its 6 Br, V shares edges with 3 Sn, and corners with 6 Tl.", "The formation energy is relative to hcp Tl, grey Sn, V's fitted energy and solid Br₂.", "Occupations of the d shells' natural orbitals, out of 1 for each spin, with U = 1 eV on V: V, majority 0.93 × 2, 0.91, 0.20 × 2 and minority 0.15 × 2, 0.04 × 3.", "Spin–orbit coupling changes the gap by at most a third, and on average narrows the direct gaps by under a third of the least one, so the bands are taken not to be inverted by it."]}, "run_times": {"relaxation_and_ground_state": ["The learned potential PET-OMat, first guess at the structure, which DFT may not use (9 atoms): 7 s on 4 vCPUs (AMD EPYC).", "Our DFT code, r²SCAN+U+rVV10 single point, 7 runs (9 atoms, spin-polarised): from 26 s to 3.0 min (both of those: 4×4×4 k-mesh) on 4 vCPUs (Intel Xeon), summing to 6.7 min.", "Our DFT code, r²SCAN+U+rVV10 single point, 6 runs (spin-polarised): from 9 s (18 atoms, 48 k-points, light settings) to 49 s (36 atoms, 32 k-points, light settings) on 16 vCPUs (Intel Xeon), summing to 2.4 min.", "Our DFT code, r²SCAN+U+rVV10 search for the lowest filling of the orbitals (9 atoms, 12 k-points, spin-polarised, light settings): 38 s on 4 vCPUs (Intel Xeon).", "Our DFT code, r²SCAN+U+rVV10 relaxation, 3 runs (spin-polarised): from 12 s (9 atoms, 150 k-points, 2 steps) to 43 s (9 atoms, 80 k-points, 10 steps) on 16 vCPUs, summing to 73 s.", "Our DFT code, r²SCAN+U+rVV10 single point (9 atoms, 80 k-points, light settings): 27 s on 4 vCPUs (Intel Xeon).", "Our DFT code, r²SCAN+U+rVV10 single point with band energies, 4 runs (18 atoms, spin-polarised): from 14 s (32 k-points, bands at 9 k-points) to 44 s (75 k-points, bands at 33 k-points) on 16 vCPUs, summing to 2.3 min.", "Our DFT code, r²SCAN+U+rVV10+SOC single point with band energies, 2 runs (18 atoms, 32 k-points): 43 s (bands at 9 k-points) and 45 s (with a search for the band edges over many further k-points) on 16 vCPUs (Intel Xeon).", "Together these used 2.5 vCPU-hours."]}}